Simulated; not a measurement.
{"formula": "Ca2CuFeO3Se", "space_group": "P4/nmm", "property": "dielectric response", "method": {"name": "r²SCAN finite displacements for the vibrations and the Born charges, by forces and Berry phases, and PBEsol+U (U = 3.5 eV on Fe) perturbation theory for the electronic permittivity, at 0 K, in its magnetic order and averaged over that order's domains", "program": "dft", "known_error": "In our tests on magnetic insulators, nearly all with a U, PBEsol's electronic permittivity on its own structures was typically 17% above the measured one (17 crystals, whose mean errors ran from 5 to 40%), and in CrN, where it stood in as it does here, both permittivities were about 35% above those of one measured film."}, "notes": ["The indices and the reflectance, at normal incidence, hold well below the gap and above the vibrations, and the polarisability is by Clausius and Mossotti's relation. A single permittivity is a mean over directions, and the single index and the reflectance follow from the mean electronic permittivity. The principal indices are listed lowest first, and the birefringence is their spread.", "Tensors have x along a and y in the plane of a and b, and a Born tensor is that of the atom at its site's listed position, with a row for each direction of the field. An element's sites are numbered in the structure's order.", "The listed frequencies are harmonic, at Γ and transverse, with each degenerate set given once. Stability away from Γ wasn't calculated.", "The remaining notes are on the crystal's structure and ground state.", "r²SCAN can choose the wrong magnetic order, or give one to a crystal that really has none."], "caution": "Some of these results are doubtful; see the notes after them.", "values": {"static_permittivity": null, "electronic_permittivity": 7.07, "ionic_permittivity": null, "refractive_index": 2.66, "principal_refractive_indices": [2.537, 2.718, 2.718], "birefringence": 0.181, "reflectance_below_the_gap": 0.206, "electronic_polarisability_Å3_per_formula_unit": 18.0, "static_permittivity_tensor": null, "electronic_permittivity_tensor": [[7.39, 0, 0], [0, 7.39, 0], [0, 0, 6.44]], "born_charges_e": [{"site": "Ca1", "mean": 2.61, "tensor": [[2.57, 0, 0], [0, 2.57, 0], [0, 0, 2.69]]}, {"site": "Ca2", "mean": 2.67, "tensor": [[2.3, 0, 0], [0, 2.3, 0], [0, 0, 3.42]]}, {"site": "Cu", "mean": 0.79, "tensor": [[0.93, 0, 0], [0, 0.93, 0], [0, 0, 0.49]]}, {"site": "Fe", "mean": 3.89, "tensor": [[4.07, 0, 0], [0, 4.07, 0], [0, 0, 3.52]]}, {"site": "O1", "mean": -2.56, "tensor": [[-1.76, 0, 0], [0, -1.76, 0], [0, 0, -4.16]]}, {"site": "O2", "mean": -2.71, "tensor": [[-2.13, 0, 0], [0, -3.84, 0], [0, 0, -2.15]]}, {"site": "Se", "mean": -1.98, "tensor": [[-2.14, 0, 0], [0, -2.14, 0], [0, 0, -1.66]]}], "infrared_active_frequencies_cm-1": [29, 60, 87, 118, 163, 166, 223, 235, 258, 298, 393, 599, 674], "permittivity_that_each_adds": null, "other_optical_frequencies_cm-1": [56, 71, 101, 101, 136, 162, 187, 196, 228, 239, 240, 251, 299, 301, 459, 599, 678], "highest_polar_longitudinal_frequency_cm-1": 736}, "structure": {"origin_choice": 2, "cell": {"a": 3.835, "c": 15.341}, "sites": [["Ca", "2c", 0.25, 0.25, 0.199], ["Ca", "2c", 0.25, 0.25, 0.4158], ["Cu", "2a", 0.75, 0.25, 0], ["Fe", "2c", 0.25, 0.25, 0.6836], ["O", "2c", 0.25, 0.25, 0.5608], ["O", "4f", 0.75, 0.25, 0.2947], ["Se", "2c", 0.25, 0.25, 0.896]], "relaxed_in": "r²SCAN", "starting_structure": "a calculated one from the Open Quantum Materials Database"}, "ground_state": {"method": "r²SCAN", "program": "dft", "energy_above_hull_meV_per_atom": 11, "magnetic_order": "antiferromagnetic"}, "notes_on_the_results": {"notes": ["Perturbation theory here doesn't take r²SCAN with spin, so the electronic permittivity is PBEsol+U's, on the same structure. HSE06 gave no electronic permittivity. The response to a field didn't converge with the k-points of our usual mesh, and no finer one was run. So PBEsol stood in for HSE06, with a U of 3.5 eV on Fe. In our tests PBEsol+U's value was 8 to 34% above HSE06's in seven magnets, and 81% in one with a narrow gap, so it doesn't compare well with another crystal's in HSE06.", "The static permittivity is too unsure to count as a result. It rests on a polar vibration so soft, at 29 cm⁻¹, that a small error in the forces would change it by more than a fifth. As calculated, the static permittivity would be 197 in the plane of a and b and 17.1 along c, with a mean of 137. The polar vibrations' mean frequency, weighted by what each adds and taken over inverse squares, is only roughly 30 cm⁻¹.", "The lowest optical vibration's kinetic energy is 64% Ca and 32% O, and the highest one's 88% O and 12% Fe.", "With so narrow a gap the electronic permittivity can be far off.", "Whether it has a gap depends on its magnetic state, since it is a metal in at least one other that was tried.", "The structure's symmetry forbids piezoelectricity.", "For comparison, the crystal was relaxed again and calculated wholly in PBEsol, with a U of 3.5 eV on Fe. Its volume there is 1.6% smaller. That gives a mean electronic permittivity of 7.10 and no firm static one, with the lowest vibration at 56i cm⁻¹. That relaxation, and any run in PBEsol with phonons or Berry phases, count in this record's times, but not in its values.", "The remaining notes are on the crystal's structure and ground state.", "Without a U, the gap in r²SCAN of a compound with moments on an open d shell can be several times too narrow."]}, "run_times": {"this_property": ["r²SCAN finite-difference Γ-point phonons with their ground state, 2 runs (32 atoms, spin-polarised): 51 min (100 k-points) and 3.3 h (324 k-points) on 16 vCPUs (AMD EPYC).", "r²SCAN single point with Berry-phase polarisation, 21 runs (32 atoms, 147 k-points, spin-polarised): 4.0 to 12 min each on 16 vCPUs, summing to 3.0 h.", "HSE06 single point (32 atoms, 16 k-points, spin-polarised): 1.8 min on 16 vCPUs (AMD EPYC).", "HSE06 DFPT permittivity and Born charges with their ground state (32 atoms, 16 k-points, spin-polarised): 40 min on 32 vCPUs (AMD EPYC).", "PBEsol+U single point (32 atoms, 18 k-points, spin-polarised): 29 s on 4 vCPUs (AMD EPYC).", "PBEsol+U single point, 3 runs (32 atoms, spin-polarised): from 31 s (100 k-points) to 40 s (128 k-points) on 16 vCPUs (AMD EPYC), summing to 1.7 min.", "PBEsol+U single point with band energies, 11 runs (32 atoms, 100 k-points, spin-polarised): from 31 s to 76 s (both of those: bands at 16 k-points) on 16 vCPUs, summing to 8.8 min.", "PBEsol+U DFPT permittivity and Born charges with their ground state (32 atoms, 100 k-points, 400-point k-mesh for the field's response in a reduced basis, spin-polarised): 23 min on 32 vCPUs (Intel Xeon).", "PBEsol+U relaxation (32 atoms, 50 k-points, spin-polarised, 6 steps): 40 s on 16 vCPUs (AMD EPYC).", "PBEsol+U DFPT Γ-point phonons, permittivity and Born charges with their ground state (32 atoms, 100 k-points, 400-point k-mesh for the field's response in a reduced basis, spin-polarised): 2.1 h on 32 vCPUs (Intel Xeon).", "Together these used 219 vCPU-hours."]}}